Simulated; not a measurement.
{"fragment": "Al(CH3)3", "formula": "AlC3H9", "covered_by": "Al*, 16 in the cell, or 15.8 a nm²", "face": "RhAl(110)", "about": "Part of a network of reactions for the thermal atomic layer deposition of RhAl on itself. The slab was cut from the crystal at rev-vdW-DF2's lattice (a = 2.990 Å), and is 6.4 Å thick, with its lowest 50% of atoms held and Al and Rh outermost. In rev-vdW-DF2 it had the lowest surface energy of 8 endings of 5 low-index faces that aren't polar, each in its smallest cell, at chemical potentials midway between those of the film's equilibria with its two neighbouring solids. In rev-vdW-DF2's tests of this slab with Cl, CO and an adatom, a finer k-mesh than the energies' moved an energy of adsorption by up to 0.04 eV (2.3%), a wider cell (where the site was the same) by 0.009 eV (0.5%), and more held layers by 0.06 eV (3.7%), where the percentages are of those energies' mean size.", "method": "Plane-wave PAW DFT in our DFT code. rev-vdW-DF2 made the structures and vibrations, from starts that learned potentials proposed, and r²SCAN+rVV10, optB88-vdW and RPBE are single points on those structures. optB88-vdW is close kin to rev-vdW-DF2, so their agreement shows little. RPBE has no dispersion, so it binds large fragments too weakly, to the slab and to each other. A star marks what is adsorbed. Energies are electronic, with no zero-point energy unless they say so. PET-MAD ran with D3 dispersion. The slab is Al32Rh32, with its lowest 32 atoms held, in a cell of 1.01 nm² by 27.5 Å, with a dipole correction. Its k-mesh is 2×2 shifted for structures and 3×3 for energies, which are extrapolated from a Gaussian smearing of 0.2 eV. Each energy had a search for lower electronic states. rev-vdW-DF2's also tested for a magnet, and the other methods have spin only where it found one. In a bond or a structure the slab's atoms are marked (s) and the layer's (l), and z is from the slab's highest atom under the layer alone. Atoms count as bonded within 1.22 times the sum of their covalent radii plus 0.1 Å, and hollows of different stacking aren't told apart. Wavenumbers are with the slab held still, so by the reduced mass the stretch of a bond to one of its atoms is too low, by up to about half where that atom is much the lighter. The layer is held still too, so the stretch of a heavy atom's bond to one of its light atoms can be several times too low. The layer serves as the surface. Its atoms stay near their places in the lowest arrangement found in which all touch the slab, and none of the slab's moves by over about 1.8 Å. Each energy is taken against that layer alone. Whatever the equation names is added to the whole layer. Whether such a layer would form, or last at a process's temperature, isn't tested here.", "the_layer_alone_in_rev-vdW-DF2": {"copies_by_their_bonds": {"Al to 1 Al and 1 Rh": 4, "Al to 1 Al and 2 Rh": 4, "Al to 2 Al and 1 Rh": 4, "Al to 2 Al": 2, "Al to 2 Al and 2 Rh": 2}, "contacts_of_bonding_length_between_copies": {"Al–Al": 48}}, "known_errors": ["Against 9 binding energies of H, O and small molecules on Ru, Rh and Ir, derived from measurements, the mean absolute error was 0.33 eV (29% of the mean size) in rev-vdW-DF2, 0.49 (43%) in r²SCAN+rVV10, 0.33 (29%) in optB88-vdW and 0.29 (25%) in RPBE. In rev-vdW-DF2, all of them were too strong. RPBE's error is mostly that of NH₃ and two alkanes, which it binds too weakly or not at all. In rev-vdW-DF2, 7 differences between them of over 0.2 eV (0.61 on average) were 25% off, and 100% had the right sign. So rev-vdW-DF2 missed our pass mark (0.2 eV and 25%, with differences under 50% off and 85% right in sign). Trends between faces are barely tested. No measured case had a halogen, a precursor or a large ligand, or was on Mo or a compound.", "In all 26 whole reactions that were checked against tabulated enthalpies (of metal halides, carbonyls and RuO₄), all four methods put the way from the gaseous precursor to the film too far uphill, by a mean 1.6 to 1.9 eV a molecule (47% to 57% of the mean size). Their spread doesn't show this error, and how it's shared among the steps is unknown.", "That check is of clean faces. Among spectators only two values were checked, water's binding among O on Ru and CO's barrier to burning among O on Rh (with 0.44 of a layer, against the measured 0.5), and the mean absolute error was 0.18 eV (20% of the mean size) in rev-vdW-DF2, 0.33 (37%) in r²SCAN+rVV10, 0.18 (21%) in optB88-vdW and 0.27 (30%) in RPBE. These are too few for a pass.", "A lower arrangement may exist. A fragment that is no step's reactant has seldom had such a start.", "Of 161 random states and tops on covered faces, a search twice as long from another seed found one lower by over 0.1 eV for 29 (18%), by 1.12 eV at most, and only a higher one for 25. It found one for 1 of the 2 that had none.", "In 14 random cases with no spin in the narrower cells, VASP's r²SCAN+rVV10 gave the saddles' heights over their two ends within 0.008 eV of this program's on average (1.0% of their mean size), and 0.04 eV at worst."], "search": "The learned potential PET-MAD relaxed 112 starts, and then 64 changes to the lowest. The starts brought the free molecule down onto the layer, and as that could bond its centre to the surface, 48 more were docked. Another learned potential relaxed the lowest again, with more starts. DFT relaxed 5 of the proposed structures.", "reaction": "Al(CH3)3(g) → Al(CH3)3*", "its_energy_eV": {"covered": {"rev-vdW-DF2": -1.12, "r²SCAN+rVV10": -1.16, "optB88-vdW": -1.18, "RPBE": -0.26, "range": "0.92 eV, 99% of their mean size (0.06 eV without RPBE)", "signs": "agree"}, "clean": {"rev-vdW-DF2": -1.47, "r²SCAN+rVV10": -1.67, "optB88-vdW": -1.43, "RPBE": -0.42}}, "rise_from_the_clean_face_eV": {"rev-vdW-DF2": 0.35, "r²SCAN+rVV10": 0.51, "optB88-vdW": 0.24, "RPBE": 0.16, "range": "0.35 eV, 111% of their mean size (0.27 eV without RPBE)", "signs": "agree"}, "in_rev-vdW-DF2": {"bonded": "Al to 2 Al; C to 1 Al", "bonded_on_the_clean_face": "Al to 2 Al and 2 Rh; C to 1 Rh", "bonds_to_the_slab_Å": {"Al1–Al(l)": [2.75, 2.77], "C10–Al(l)": [2.1]}, "own_bonds_Å": {"Al1–C2": 1.98, "Al1–C6": 1.98, "Al1–C10": 2.31}, "bader_charge_e": "not given, as its basins were doubtful", "work_function_eV": {"the_layer_alone": 4.21, "with_it": 4.14}, "structure_Å": "Al1 0.00 0.00 4.69; C2 -1.44 -1.03 5.58; H3 -1.28 -2.11 5.46; H4 -2.45 -0.80 5.21; H5 -1.42 -0.81 6.67; C6 1.79 -0.02 5.54; H7 2.34 -0.95 5.32; H8 1.67 0.02 6.64; H9 2.43 0.82 5.25; C10 -0.83 2.10 5.20; H11 -0.19 1.72 6.01; H12 -0.58 3.18 5.19; H13 -1.88 2.00 5.53; Al(l) -0.85 2.10 3.10; Al(l) 0.00 -0.21 1.95"}, "run_times": ["a search for a fragment's layers with the learned potential PET-MAD (84 atoms): 952 s on 16 vCPUs (AMD EPYC).", "anneals by molecular dynamics, and relaxations with a learned potential, and not DFT (80 atoms): 127 s on one shared H100.", "relaxations with a learned potential, and not DFT, 2 runs (80 to 93 atoms): 1 to 32 s each on one shared H100.", "rev-vdW-DF2 relaxation of a slab in our DFT code, 8 runs (80 to 93 atoms): 39 to 547 s each on 16 vCPUs (AMD EPYC, Intel Xeon).", "rev-vdW-DF2 single point on a slab in our DFT code, with a search for lower electronic states, 5 runs (80 to 93 atoms): 32 to 632 s each on 16 vCPUs (AMD EPYC, Intel Xeon).", "a search for a fragment's poses with the learned potential PET-MAD (93 atoms): 1,491 s on 16 vCPUs (Intel Xeon).", "r²SCAN+rVV10 single point on a slab in our DFT code, with a search for lower electronic states, 2 runs (80 to 93 atoms): 131 to 458 s each on 16 vCPUs (AMD EPYC, Intel Xeon).", "optB88-vdW single point on a slab in our DFT code, with a search for lower electronic states, 2 runs (80 to 93 atoms): 35 to 44 s each on 16 vCPUs (AMD EPYC).", "RPBE single point on a slab in our DFT code, with a search for lower electronic states, 2 runs (80 to 93 atoms): 31 to 55 s each on 16 vCPUs (AMD EPYC, Intel Xeon).", "rev-vdW-DF2 force constants of an adsorbate by finite differences in our DFT code, 3 runs (93 atoms): 355 to 858 s each on 16 vCPUs (AMD EPYC, Intel Xeon)."]}